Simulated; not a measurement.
{"formula": "AgMo6Br13", "space_group": "P-1", "property": "Bader charges", "method": {"name": "r²SCAN+U+rVV10 (U = 2.7 eV on Mo), with Bader's analysis of the density", "program": "our DFT code", "known_error": "In our tests on over 100 crystals, our DFT code's and VASP's mean charges of an element differed by 0.01 e in the median, and by about 0.3 e at most, in perchlorates, where our DFT code's match a calculation with all the electrons."}, "notes": ["Sites are numbered by element in the order of the structure's list, and are given only where an element's atoms differ by 0.05 e or more.", "A Bader charge is not an oxidation state: in a salt it's usually smaller, and in an alloy it also counts how the atoms share the space.", "Our own script averages the atoms' charges, and gives any maximum of the density on a bond between two like atoms of a non-metal or metalloid to those atoms.", "The remaining notes are on the crystal's structure and ground state.", "r²SCAN+U+rVV10 can choose the wrong magnetic order, or give one to a crystal that really has none.", "A U can give moments to a compound with one d electron that really has none, as it does the metal SrVO₃, and VO₂, whose ions really pair."], "caution": "The crystal's structure or ground state is in some doubt; see the notes after the results.", "structure": {"cell": {"a": 9.166, "b": 9.389, "c": 14.426, "alpha": 95.95, "beta": 101.83, "gamma": 114.23}, "sites": [["Ag", "2i", 0.0355, 0.2682, 0.2737], ["Mo", "2i", 0.3013, 0.9973, 0.4366], ["Mo", "2i", 0.3133, 0.3826, 0.0416], ["Mo", "2i", 0.3663, 0.5453, 0.9033], ["Mo", "2i", 0.3994, 0.7791, 0.4755], ["Mo", "2i", 0.4436, 0.0078, 0.6166], ["Mo", "2i", 0.4582, 0.3141, 0.9145], ["Br", "2i", 0.0286, 0.0059, 0.3514], ["Br", "2i", 0.0487, 0.2059, 0.093], ["Br", "2i", 0.1417, 0.2459, 0.8642], ["Br", "2i", 0.1441, 0.7797, 0.5282], ["Br", "2i", 0.1757, 0.5873, 0.7581], ["Br", "2i", 0.225, 0.617, 0.0307], ["Br", "2i", 0.2542, 0.7678, 0.2956], ["Br", "2i", 0.2612, 0.4693, 0.4372], ["Br", "2i", 0.3407, 0.2187, 0.5749], ["Br", "2i", 0.3796, 0.0369, 0.7926], ["Br", "2i", 0.4085, 0.1536, 0.0528], ["Br", "2i", 0.4599, 0.2106, 0.3438], ["Br", "2i", 0.4815, 0.52, 0.2199]], "relaxed_in": "r²SCAN+U+rVV10 (U = 2.7 eV on Mo)", "starting_structure": "a measured one from the Crystallography Open Database"}, "values": {"mean_charges_e": {"Ag": 0.52, "Mo": 0.97, "Br": -0.49}, "charges_of_unlike_sites_e": {"Mo1": 0.99, "Mo2": 1.0, "Mo3": 0.97, "Mo4": 0.98, "Mo5": 0.93, "Mo6": 0.95, "Br1": -0.55, "Br2": -0.55, "Br3": -0.42, "Br4": -0.43, "Br5": -0.58, "Br6": -0.45, "Br7": -0.45, "Br8": -0.55, "Br9": -0.42, "Br10": -0.59, "Br11": -0.44, "Br12": -0.44, "Br13": -0.45}, "mean_basin_volumes_Å3": {"Ag": 22.6, "Mo": 13.9, "Br": 32.8}}, "ground_state": {"method": "r²SCAN+U+rVV10", "program": "our DFT code", "energy_above_hull_meV_per_atom": 290, "magnetic_order": "ferrimagnetic"}, "notes_on_the_results": {"notes": ["The remaining notes are on the crystal's structure and ground state.", "The lowest calculated mixture of competing phases rests on the fitted energy of Mo, with which that metal's compounds are usually off by 0.1 eV for each of its atoms, and seldom by over 0.3. Alloys and other metal-rich compounds of Mo are left out in r²SCAN+U+rVV10, and one of them might lower the mixture.", "The gap in r²SCAN+U+rVV10 may be too narrow, but a U on Mo or W can also open a gap in a crystal that is really a metal.", "A U works against bonds between atoms of Mo or W, and favours moments in their place: in our tests with r²SCAN, it removed the pairs of MoO₂'s measured structure, and took the real La₂Mo₂O₇ from 9 to 67 meV per atom above the hull. This crystal has such bonds, so its energy above the hull is probably too high. Here such atoms have moments and lie near enough to bond, so those moments, the structure and any gap may be false."]}, "run_times": {"this_property": ["Our DFT code, r²SCAN+U+rVV10 single point with Bader charges (40 atoms, 40 k-points, spin-polarised): 15 min on 16 vCPUs (Intel Xeon)."]}}